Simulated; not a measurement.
{"formula": "(NH4)2VO(P2O7)", "space_group": "P4bm", "property": "band gap", "method": {"name": "HSE06, without phonons or spin–orbit coupling", "program": "dft", "known_error": "In our tests on seven magnetic oxides of Ti or V, HSE06's gap was 0.9 to 2.2 eV wider than the measured one."}, "notes": ["Excitations within a partly filled d shell can absorb light far below this gap.", "The remaining notes are on the crystal's structure and ground state.", "r²SCAN+U+rVV10 can choose the wrong magnetic order, or give one to a crystal that really has none.", "A U can give moments to a compound with one d electron that really has none, as it does the metal SrVO₃, and VO₂, whose ions really pair."], "values": {"band_gap_eV": 4.35, "gap_type": "direct", "valence_top_at": "M", "conduction_bottom_at": "M", "least_direct_gap_eV": 4.35, "sizes_of_the_largest_moments_within_atomic_spheres_μB": {"V": 0.71, "O": 0.11}}, "structure": {"cell": {"a": 8.354, "c": 5.569}, "sites": [["N", "4c", 0.1687, 0.6687, 0], ["H", "4c", 0.1841, 0.6841, 0.1796], ["H", "4c", 0.2457, 0.7457, -0.0909], ["H", "8d", 0.0524, 0.6911, 0.9506], ["V", "2a", 0, 0, 0.4861], ["P", "4c", 0.3714, 0.8714, 0.4971], ["O", "2a", 0, 0, 0.7709], ["O", "2b", 0.5, 0, 0.3991], ["O", "4c", 0.3715, 0.8715, 0.7668], ["O", "8d", 0.076, 0.214, 0.3834]], "relaxed_in": "r²SCAN+U+rVV10 (U = 1 eV on V)", "starting_structure": "a calculated one from the Materials Project"}, "ground_state": {"method": "r²SCAN+U+rVV10", "program": "dft", "energy_above_hull_meV_per_atom": 14, "band_gap_eV": 2.63, "magnetic_order": "antiferromagnetic"}, "run_times": {"this_property": ["HSE06 single point with band energies (42 atoms, 16 k-points, bands at 3 k-points, spin-polarised): 74 s on 16 vCPUs (AMD EPYC)."]}}